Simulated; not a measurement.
{"formula": "NiAu2Zn5", "space_group": "I4/mmm", "property": "optical response and colour of a metal", "method": {"name": "r²SCAN", "program": "dft", "known_error": "In our tests on 21 metals, its reflectance near 633 nm missed the measured one by 4 percentage points in the median, but by 19 to 28 in copper, TiN and AuAl₂, and in an earlier test by 38 in VN."}, "notes": ["The spectrum is that of independent particles, without local fields or spin–orbit coupling. The free electrons' damping isn't calculated, but taken as 0.1 eV. The transitions between bands are smeared by 0.1 eV, and their lifetimes, which would smooth peaks and dips, are left out.", "A reflectance is a flat surface's at normal incidence, and the colour is that of its mirror reflection in daylight. They and ε are means over polarisations. The film is free-standing and has that mean ε, and the sunlight is AM1.5G. The sphere is far smaller than the wavelength, and a value for a range is a mean over photon energy. The dip is the lowest clear local minimum from 390 to 750 nm, and its place is only rough.", "r²SCAN puts the filled d bands of Au too high, so any transitions from them begin too low, in a true metal by some tenths of an eV.", "The lowest plasmon is taken as the first energy at which ε₁ rises through zero with an ε₂ under 2, or under 5 if that zero is sharp. The strongest peak of energy loss can lie far higher. Over 8 eV ε₁ often grazes zero, so the plasmon can be many eV wide, and another zero could have counted. Its energy hasn't been tested against measurement."], "values": {"unscreened_plasma_energy_of_free_electrons_eV": 7.29, "least_unscreened_plasma_energy_over_polarisations_eV": 5.9, "polarisation_of_plasmon_and_onset": "across c", "lowest_plasmon_eV": 12.06, "interband_onset_eV": null, "reflectance_percent": {"450 nm": 59, "550 nm": 55, "633 nm": 56, "650 nm": 59}, "permittivity_at_633_nm": {"ε1": -5.5, "ε2": 14}, "dip_in_reflectance": {"wavelength_nm": 580, "reflectance_percent": 54}, "interband_ε2": {"0.5 eV": 56, "0.75 eV": 52, "1 eV": 44, "1.25 eV": 22, "1.5 eV": 12, "2 eV": 14, "3 eV": 15, "5 eV": 5.8}, "plasmonic_quality_−ε1/ε2_at_633_nm": 0.39, "colour_CIELAB": {"L*": 79, "a*": 1, "b*": -3, "C*": 3}, "sunlight_absorbed_by_an_opaque_piece_percent": 28, "daylight_through_a_10_nm_film_percent": 25, "width_of_hyperbolic_range_eV": 0.0, "absorption_of_a_small_sphere_in_water_um2_per_um3": {"400 to 700 nm": 16, "700 to 1350 nm": 3.5}, "mean_interband_ε2_from_800_to_2500_nm": 36}, "structure": {"cell": {"a": 4.195, "c": 12.856}, "sites": [["Ni", "2a", 0, 0, 0], ["Au", "4e", 0, 0, 0.2419], ["Zn", "2b", 0, 0, 0.5], ["Zn", "8g", 0, 0.5, 0.1131]], "relaxed_in": "r²SCAN", "starting_structure": "a calculated one from the Alexandria database"}, "ground_state": {"method": "r²SCAN", "program": "dft", "energy_above_hull_meV_per_atom": 57, "magnetic_order": "none"}, "notes_on_the_results": {"notes": ["The free electrons' plasma energy is 7.29 eV (7.9 across c and 5.9 along c). The plasmon is given for light polarised across c, where the crystal conducts best. With the transitions between bands, the lowest plasmon lies at 12.06 eV, where that polarisation's ε₁ rises through zero and ε₂, with the free electrons' part, is 1.6.", "Up to 8 eV, the mean ε₂ of the transitions between bands has a local peak of 18 at 2.4 eV. For light polarised across c, the ε₂ of the transitions between bands is already over 1 at 0.3 eV, the lowest energy that is looked at, so no onset is given. A clear window, in which it stays under 1 just above the plasmon, is looked for only where the plasmon lies under 5 eV.", "At 633 nm, depending on the polarisation, it reflects 53% across c and 63% along c, a contrast of 10 points.", "The absorption of a small sphere of it in water has no strong, clear peak between 0.5 and 5 eV, but rises to 90 μm² per μm³ by 5 eV. The sphere's plasmon needs ε₁ near −3.5 and a small ε₂."]}, "run_times": {"this_property": ["r²SCAN single point with independent-particle optics (8 atoms, 512 k-points, 101 bands, k·p interpolation between the k-points): 68 s on 4 vCPUs (AMD EPYC)."]}}